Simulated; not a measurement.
{"series": "A surface atom hands back one end group and leaves with two (the atom's end groups: I₃; the atom's bonds to the solid: 1; the earlier steps: 2 × HI; the group that moves: I)", "what_changes": "the surface and its site", "about": "These values are gathered from the members' own records, and the series may have further members that aren't given here. A pair of members is compared in the methods that have both. The methods disagree on it if two put it in opposite orders, each by more than any stated margin, and it's otherwise too close to tell if one is within that margin. Signs are counted likewise. A percentage is null where the mean size is within the margin. Agreement between methods doesn't show that they're right.", "quantities": [{"quantity": "the barrier from the lowest earlier minimum on the surface to the saddle, in eV", "methods_and_checks": [{"for": ["Ge(100)-(2×1), with one H on each dimer atom; site 1; (*Ge)GeI₃", "Si(111), with one H on each top Si atom; site 1; (*Si)SiI₃"], "about": "Plane-wave PAW DFT on slabs in VASP 6.6.1, with no zero-point terms. A learned potential proposed the structures, r²SCAN+rVV10 converged them, and any other method is a single point on those. Against seven measured activation energies of eliminations from silanes, halodisilanes and germanes in the gas, r²SCAN+rVV10 with zero-point terms was off by 0.18 eV on average (8%), and missed our mark on the changes between like reactions (0.28 eV off, or about 100% of their mean size). On those molecules ωB97M-V (7%) and CCSD(T) (5%) met our marks. Taking SiF₂, SiCl₂, GeCl₂ or GeBr₂ out of a whole dimer on a perfect (100) terrace needed about twice the energy that their measured desorption temperatures imply (2.1 eV or 93% more, for an assumed prefactor of 10¹⁴ per second), which missed our mark, so a real face probably loses them by another route. These checks, and any counts of repeated searches, are from calculations in our DFT code, another code. The quickest 26 of 28 steps that were searched afresh in both codes had the same sort of outcome, though in one a search found only a part of the path. Their r²SCAN+rVV10 barriers and other energies differed by a mean 0.018 eV (under 2%), and by at most 0.05 eV but for two reaction energies (0.13 and 0.28 eV), whose searches probably found different products. The other 2 weren't compared. RPBE has no dispersion term, so can put a state that dispersion binds, as it does a large adsorbed molecule, far too high. The methods' agreement is therefore also counted without it. A value “on a cluster” is a hybrid's on the slab, corrected to the named method on a cluster that is cut from it, and so isn't independent of that hybrid's."}, {"for": ["Si(100)-(2×1), with one H on each dimer atom; site 1; (*Si)SiI₃"], "about": "Plane-wave PAW DFT on slabs in VASP 6.6.1, with no zero-point terms. A learned potential proposed the structures, r²SCAN+rVV10 converged them, and any other method is a single point on those. Against seven measured activation energies of eliminations from silanes, halodisilanes and germanes in the gas, r²SCAN+rVV10 with zero-point terms was off by 0.18 eV on average (8%), and missed our mark on the changes between like reactions (0.28 eV off, or about 100% of their mean size). On those molecules ωB97M-V (7%) and CCSD(T) (5%) met our marks. Taking SiF₂, SiCl₂, GeCl₂ or GeBr₂ out of a whole dimer on a perfect (100) terrace needed about twice the energy that their measured desorption temperatures imply (2.1 eV or 93% more, for an assumed prefactor of 10¹⁴ per second), which missed our mark, so a real face probably loses them by another route. These checks, and any counts of repeated searches, are from calculations in our DFT code, another code. The quickest 26 of 28 steps that were searched afresh in both codes had the same sort of outcome, though in one a search found only a part of the path. Their r²SCAN+rVV10 barriers and other energies differed by a mean 0.018 eV (under 2%), and by at most 0.05 eV but for two reaction energies (0.13 and 0.28 eV), whose searches probably found different products. The other 2 weren't compared. RPBE has no dispersion term, so can put a state that dispersion binds, as it does a large adsorbed molecule, far too high. The methods' agreement is therefore also counted without it."}], "members": [{"member": "Ge(100)-(2×1), with one H on each dimer atom; site 1; (*Ge)GeI₃", "note": "Earlier steps left its group in a pit, and the value includes the relief of any strain there.", "r²SCAN+rVV10": 0.59, "HSE06-D3(BJ)": 0.57, "rev-vdW-DF2": 0.41, "RPBE": 0.48, "ωB97M-V on a cluster": 0.6}, {"member": "Si(100)-(2×1), with one H on each dimer atom; site 1; (*Si)SiI₃", "note": "Its own record lists a doubt. Earlier steps left its group in a pit, and the value includes the relief of any strain there.", "r²SCAN+rVV10": 1.29, "HSE06-D3(BJ)": 1.22, "rev-vdW-DF2": 1.03, "RPBE": 1.13}, {"member": "Si(111), with one H on each top Si atom; site 1; (*Si)SiI₃", "note": "Only a part of the step has a saddle. On its path the group first parts from its back bond, and only then hands over its I. Earlier steps left its group in a pit, and the value includes the relief of any strain there."}], "agreement": {"margin": 0.03, "all methods but RPBE and ωB97M-V on a cluster": {"on_each_member's_sign": {"agree": 2, "disagree": 0}, "on_each_pair's_order": {"agree": 1, "disagree": 0}}, "all methods": {"on_each_member's_sign": {"agree": 2, "disagree": 0}, "on_each_pair's_order": {"agree": 1, "disagree": 0}}, "HSE06-D3(BJ) against r²SCAN+rVV10": {"on_each_member's_sign": {"agree": 2, "disagree": 0}, "on_each_pair's_order": {"agree": 1, "disagree": 0}, "mean_difference": -0.045, "mean_absolute_difference_as_percent_of_the_mean_size": 4.8, "mean_absolute_difference_in_changes_between_members_as_percent_of_their_mean_size": 7.1}, "rev-vdW-DF2 against r²SCAN+rVV10": {"on_each_member's_sign": {"agree": 2, "disagree": 0}, "on_each_pair's_order": {"agree": 1, "disagree": 0}, "mean_difference": -0.22, "mean_absolute_difference_as_percent_of_the_mean_size": 23.4, "mean_absolute_difference_in_changes_between_members_as_percent_of_their_mean_size": 11.4}, "RPBE against r²SCAN+rVV10": {"on_each_member's_sign": {"agree": 2, "disagree": 0}, "on_each_pair's_order": {"agree": 1, "disagree": 0}, "mean_difference": -0.135, "mean_absolute_difference_as_percent_of_the_mean_size": 14.4, "mean_absolute_difference_in_changes_between_members_as_percent_of_their_mean_size": 7.1}}}, {"quantity": "the largest rise on the whole way from the reactants to the products, any desorption included, in eV", "methods_and_checks": [{"for": ["Ge(100)-(2×1), with one H on each dimer atom; site 1; (*Ge)GeI₃", "Si(111), with one H on each top Si atom; site 1; (*Si)SiI₃"], "about": "Plane-wave PAW DFT on slabs in VASP 6.6.1, with no zero-point terms. A learned potential proposed the structures, r²SCAN+rVV10 converged them, and any other method is a single point on those. Against seven measured activation energies of eliminations from silanes, halodisilanes and germanes in the gas, r²SCAN+rVV10 with zero-point terms was off by 0.18 eV on average (8%), and missed our mark on the changes between like reactions (0.28 eV off, or about 100% of their mean size). On those molecules ωB97M-V (7%) and CCSD(T) (5%) met our marks. Taking SiF₂, SiCl₂, GeCl₂ or GeBr₂ out of a whole dimer on a perfect (100) terrace needed about twice the energy that their measured desorption temperatures imply (2.1 eV or 93% more, for an assumed prefactor of 10¹⁴ per second), which missed our mark, so a real face probably loses them by another route. These checks, and any counts of repeated searches, are from calculations in our DFT code, another code. The quickest 26 of 28 steps that were searched afresh in both codes had the same sort of outcome, though in one a search found only a part of the path. Their r²SCAN+rVV10 barriers and other energies differed by a mean 0.018 eV (under 2%), and by at most 0.05 eV but for two reaction energies (0.13 and 0.28 eV), whose searches probably found different products. The other 2 weren't compared. RPBE has no dispersion term, so can put a state that dispersion binds, as it does a large adsorbed molecule, far too high. The methods' agreement is therefore also counted without it. A value “on a cluster” is a hybrid's on the slab, corrected to the named method on a cluster that is cut from it, and so isn't independent of that hybrid's."}, {"for": ["Si(100)-(2×1), with one H on each dimer atom; site 1; (*Si)SiI₃"], "about": "Plane-wave PAW DFT on slabs in VASP 6.6.1, with no zero-point terms. A learned potential proposed the structures, r²SCAN+rVV10 converged them, and any other method is a single point on those. Against seven measured activation energies of eliminations from silanes, halodisilanes and germanes in the gas, r²SCAN+rVV10 with zero-point terms was off by 0.18 eV on average (8%), and missed our mark on the changes between like reactions (0.28 eV off, or about 100% of their mean size). On those molecules ωB97M-V (7%) and CCSD(T) (5%) met our marks. Taking SiF₂, SiCl₂, GeCl₂ or GeBr₂ out of a whole dimer on a perfect (100) terrace needed about twice the energy that their measured desorption temperatures imply (2.1 eV or 93% more, for an assumed prefactor of 10¹⁴ per second), which missed our mark, so a real face probably loses them by another route. These checks, and any counts of repeated searches, are from calculations in our DFT code, another code. The quickest 26 of 28 steps that were searched afresh in both codes had the same sort of outcome, though in one a search found only a part of the path. Their r²SCAN+rVV10 barriers and other energies differed by a mean 0.018 eV (under 2%), and by at most 0.05 eV but for two reaction energies (0.13 and 0.28 eV), whose searches probably found different products. The other 2 weren't compared. RPBE has no dispersion term, so can put a state that dispersion binds, as it does a large adsorbed molecule, far too high. The methods' agreement is therefore also counted without it."}], "members": [{"member": "Ge(100)-(2×1), with one H on each dimer atom; site 1; (*Ge)GeI₃", "note": "Earlier steps left its group in a pit, and the value includes the relief of any strain there.", "r²SCAN+rVV10": 1.01, "HSE06-D3(BJ)": 1.32, "rev-vdW-DF2": 0.86, "RPBE": 0.48, "ωB97M-V on a cluster": 1.08}, {"member": "Si(100)-(2×1), with one H on each dimer atom; site 1; (*Si)SiI₃", "note": "Its own record lists a doubt. Earlier steps left its group in a pit, and the value includes the relief of any strain there.", "r²SCAN+rVV10": 1.52, "HSE06-D3(BJ)": 1.88, "rev-vdW-DF2": 1.37, "RPBE": 1.13}, {"member": "Si(111), with one H on each top Si atom; site 1; (*Si)SiI₃", "note": "Its own record lists a doubt. On its path the group first parts from its back bond, and only then hands over its I. Earlier steps left its group in a pit, and the value includes the relief of any strain there.", "r²SCAN+rVV10": 1.35, "CCSD(T) on a cluster": 1.45, "HSE06-D3(BJ)": 1.67, "rev-vdW-DF2": 1.22, "RPBE": 0.52, "ωB97M-V on a cluster": 1.38}], "agreement": {"margin": 0.03, "all methods but RPBE and ωB97M-V on a cluster and CCSD(T) on a cluster": {"on_each_member's_sign": {"agree": 3, "disagree": 0}, "on_each_pair's_order": {"agree": 3, "disagree": 0}}, "all methods": {"on_each_member's_sign": {"agree": 3, "disagree": 0}, "on_each_pair's_order": {"agree": 3, "disagree": 0}}, "HSE06-D3(BJ) against r²SCAN+rVV10": {"on_each_member's_sign": {"agree": 3, "disagree": 0}, "on_each_pair's_order": {"agree": 3, "disagree": 0}, "mean_difference": 0.33, "mean_absolute_difference_as_percent_of_the_mean_size": 25.5, "mean_absolute_difference_in_changes_between_members_as_percent_of_their_mean_size": 9.8}, "rev-vdW-DF2 against r²SCAN+rVV10": {"on_each_member's_sign": {"agree": 3, "disagree": 0}, "on_each_pair's_order": {"agree": 3, "disagree": 0}, "mean_difference": -0.143, "mean_absolute_difference_as_percent_of_the_mean_size": 11.1, "mean_absolute_difference_in_changes_between_members_as_percent_of_their_mean_size": 3.9}, "RPBE against r²SCAN+rVV10": {"on_each_member's_sign": {"agree": 3, "disagree": 0}, "on_each_pair's_order": {"agree": 3, "disagree": 0}, "mean_difference": -0.583, "mean_absolute_difference_as_percent_of_the_mean_size": 45.1, "mean_absolute_difference_in_changes_between_members_as_percent_of_their_mean_size": 86.3}, "ωB97M-V on a cluster against r²SCAN+rVV10": {"on_each_member's_sign": {"agree": 2, "disagree": 0}, "on_each_pair's_order": {"agree": 1, "disagree": 0}, "mean_difference": 0.05, "mean_absolute_difference_as_percent_of_the_mean_size": 4.2, "mean_absolute_difference_in_changes_between_members_as_percent_of_their_mean_size": 11.8}}}, {"quantity": "the reaction energy, in eV", "methods_and_checks": [{"for": ["Ge(100)-(2×1), with one H on each dimer atom; site 1; (*Ge)GeI₃", "Si(111), with one H on each top Si atom; site 1; (*Si)SiI₃"], "about": "Plane-wave PAW DFT on slabs in VASP 6.6.1, with no zero-point terms. A learned potential proposed the structures, r²SCAN+rVV10 converged them, and any other method is a single point on those. Against seven measured activation energies of eliminations from silanes, halodisilanes and germanes in the gas, r²SCAN+rVV10 with zero-point terms was off by 0.18 eV on average (8%), and missed our mark on the changes between like reactions (0.28 eV off, or about 100% of their mean size). On those molecules ωB97M-V (7%) and CCSD(T) (5%) met our marks. Taking SiF₂, SiCl₂, GeCl₂ or GeBr₂ out of a whole dimer on a perfect (100) terrace needed about twice the energy that their measured desorption temperatures imply (2.1 eV or 93% more, for an assumed prefactor of 10¹⁴ per second), which missed our mark, so a real face probably loses them by another route. These checks, and any counts of repeated searches, are from calculations in our DFT code, another code. The quickest 26 of 28 steps that were searched afresh in both codes had the same sort of outcome, though in one a search found only a part of the path. Their r²SCAN+rVV10 barriers and other energies differed by a mean 0.018 eV (under 2%), and by at most 0.05 eV but for two reaction energies (0.13 and 0.28 eV), whose searches probably found different products. The other 2 weren't compared. RPBE has no dispersion term, so can put a state that dispersion binds, as it does a large adsorbed molecule, far too high. The methods' agreement is therefore also counted without it. A value “on a cluster” is a hybrid's on the slab, corrected to the named method on a cluster that is cut from it, and so isn't independent of that hybrid's."}, {"for": ["Si(100)-(2×1), with one H on each dimer atom; site 1; (*Si)SiI₃"], "about": "Plane-wave PAW DFT on slabs in VASP 6.6.1, with no zero-point terms. A learned potential proposed the structures, r²SCAN+rVV10 converged them, and any other method is a single point on those. Against seven measured activation energies of eliminations from silanes, halodisilanes and germanes in the gas, r²SCAN+rVV10 with zero-point terms was off by 0.18 eV on average (8%), and missed our mark on the changes between like reactions (0.28 eV off, or about 100% of their mean size). On those molecules ωB97M-V (7%) and CCSD(T) (5%) met our marks. Taking SiF₂, SiCl₂, GeCl₂ or GeBr₂ out of a whole dimer on a perfect (100) terrace needed about twice the energy that their measured desorption temperatures imply (2.1 eV or 93% more, for an assumed prefactor of 10¹⁴ per second), which missed our mark, so a real face probably loses them by another route. These checks, and any counts of repeated searches, are from calculations in our DFT code, another code. The quickest 26 of 28 steps that were searched afresh in both codes had the same sort of outcome, though in one a search found only a part of the path. Their r²SCAN+rVV10 barriers and other energies differed by a mean 0.018 eV (under 2%), and by at most 0.05 eV but for two reaction energies (0.13 and 0.28 eV), whose searches probably found different products. The other 2 weren't compared. RPBE has no dispersion term, so can put a state that dispersion binds, as it does a large adsorbed molecule, far too high. The methods' agreement is therefore also counted without it."}], "members": [{"member": "Ge(100)-(2×1), with one H on each dimer atom; site 1; (*Ge)GeI₃", "note": "Earlier steps left its group in a pit, and the value includes the relief of any strain there.", "r²SCAN+rVV10": 1.01, "HSE06-D3(BJ)": 1.32, "rev-vdW-DF2": 0.86, "RPBE": -0.29, "ωB97M-V on a cluster": 1.08}, {"member": "Si(100)-(2×1), with one H on each dimer atom; site 1; (*Si)SiI₃", "note": "Its own record lists a doubt. Earlier steps left its group in a pit, and the value includes the relief of any strain there.", "r²SCAN+rVV10": 1.52, "HSE06-D3(BJ)": 1.88, "rev-vdW-DF2": 1.37, "RPBE": 0.21}, {"member": "Si(111), with one H on each top Si atom; site 1; (*Si)SiI₃", "note": "Its own record lists a doubt. On its path the group first parts from its back bond, and only then hands over its I. Earlier steps left its group in a pit, and the value includes the relief of any strain there.", "r²SCAN+rVV10": 1.35, "CCSD(T) on a cluster": 1.45, "HSE06-D3(BJ)": 1.67, "rev-vdW-DF2": 1.22, "RPBE": 0.24, "ωB97M-V on a cluster": 1.38}], "agreement": {"margin": 0.03, "all methods but RPBE and ωB97M-V on a cluster and CCSD(T) on a cluster": {"on_each_member's_sign": {"agree": 3, "disagree": 0}, "on_each_pair's_order": {"agree": 3, "disagree": 0}}, "all methods": {"on_each_member's_sign": {"agree": 2, "disagree": 1}, "on_each_pair's_order": {"agree": 2, "disagree": 0, "too_close_to_tell": 1}}, "HSE06-D3(BJ) against r²SCAN+rVV10": {"on_each_member's_sign": {"agree": 3, "disagree": 0}, "on_each_pair's_order": {"agree": 3, "disagree": 0}, "mean_difference": 0.33, "mean_absolute_difference_as_percent_of_the_mean_size": 25.5, "mean_absolute_difference_in_changes_between_members_as_percent_of_their_mean_size": 9.8}, "rev-vdW-DF2 against r²SCAN+rVV10": {"on_each_member's_sign": {"agree": 3, "disagree": 0}, "on_each_pair's_order": {"agree": 3, "disagree": 0}, "mean_difference": -0.143, "mean_absolute_difference_as_percent_of_the_mean_size": 11.1, "mean_absolute_difference_in_changes_between_members_as_percent_of_their_mean_size": 3.9}, "RPBE against r²SCAN+rVV10": {"on_each_member's_sign": {"agree": 2, "disagree": 1}, "on_each_pair's_order": {"agree": 2, "disagree": 0, "too_close_to_tell": 1}, "mean_difference": -1.24, "mean_absolute_difference_as_percent_of_the_mean_size": 95.9, "mean_absolute_difference_in_changes_between_members_as_percent_of_their_mean_size": 39.2}, "ωB97M-V on a cluster against r²SCAN+rVV10": {"on_each_member's_sign": {"agree": 2, "disagree": 0}, "on_each_pair's_order": {"agree": 1, "disagree": 0}, "mean_difference": 0.05, "mean_absolute_difference_as_percent_of_the_mean_size": 4.2, "mean_absolute_difference_in_changes_between_members_as_percent_of_their_mean_size": 11.8}}}]}